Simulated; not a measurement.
{"formula": "Mg14ZrAl", "space_group": "Amm2", "property": "plasma frequency and Fermi velocity", "method": {"name": "r²SCAN", "program": "The DFT code and BoltzTraP2 26.3.1", "known_error": "In our tests on 28 metals, its plasma frequencies missed the measured ones by 13% in the median and were mostly too high, most of all in the magnets Fe and FeSn, at 1.7 and 2.6 times the measured."}, "notes": ["BoltzTraP2 interpolated the bands from 1799 irreducible k-points. The sums over the Fermi surface are at 300 K, without spin–orbit coupling. The plasma frequency is Drude's, unscreened. All electrons are taken to have one mean free path λ, which isn't calculated. Correlations that make electrons heavier are left out."], "caution": "The crystal's structure or ground state is in some doubt; see the notes after the results.", "structure": {"cell": {"a": 10.164, "b": 6.199, "c": 11.13}, "sites": [["Mg", "2a", 0, 0, 0.0007], ["Mg", "2a", 0, 0, 0.5], ["Mg", "4c", 0.2485, 0, 0.6616], ["Mg", "4c", 0.2588, 0, 0.1592], ["Mg", "4d", 0, 0.2477, 0.2499], ["Mg", "4e", 0.5, 0.247, 0.7537], ["Mg", "8f", 0.2531, 0.2475, 0.4141], ["Zr", "2b", 0.5, 0, 0.5046], ["Al", "2b", 0.5, 0, 0.9964]], "relaxed_in": "r²SCAN", "starting_structure": "a calculated one from the Alexandria database"}, "values": {"plasma_frequency_eV": 3.96, "rms_fermi_velocity_1e5_m_per_s": 5.23, "resistivity_times_mean_free_path_1e-16_ohm_m2": 18.1, "lowest_plasma_frequency_eV": 3.38, "highest_plasma_frequency_eV": 4.24, "resistivity_times_mean_free_path_along_best_axis_1e-16_ohm_m2": 16.7, "resistivity_times_mean_free_path_along_worst_axis_1e-16_ohm_m2": 21.7}, "ground_state": {"method": "r²SCAN", "program": "dft", "energy_above_hull_meV_per_atom": 68, "magnetic_order": "none"}, "notes_on_the_results": {"notes": ["The plasma frequency is 4.24 eV along b, 4.20 along c and 3.38 along a, with a root mean square of 3.96. On their own k-mesh, these sums have 0.48 states per eV and atom at the Fermi level.", "The resistivity times λ is 16.7 × 10⁻¹⁶ Ω m² along b, 16.7 along c and 21.7 along a, with a harmonic mean of 18.1.", "The remaining notes are on the crystal's structure and ground state.", "Learned potentials relaxed some other structures of this formula and put them higher, and DFT didn't calculate them, so one may still be lower."]}, "run_times": {"this_property": ["r²SCAN single point with band energies, 9 runs (16 atoms, 128 k-points): from 15 s (bands at 52 k-points) to 1.8 min (bands at 1,799 k-points) on 16 vCPUs (AMD EPYC), summing to 6.0 min.", "BoltzTraP2, band interpolation and Boltzmann transport, 5 runs (16 atoms, 9 bands): from 4 s (52 irreducible k-points) to 23 s (1,799 irreducible k-points) on 4 vCPUs (AMD EPYC), summing to 49 s.", "Together these used 1.7 vCPU-hours."]}}